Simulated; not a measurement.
{"formula": "Ca2Sc2Bi2As", "space_group": "I4/mmm", "property": "relaxed structure and formation energy", "method": {"name": "r²SCAN+rVV10", "program": "dft"}, "notes": ["A learned potential took the relaxation's first steps, and DFT finished it. No distortion of lower symmetry was looked for, except any that an order of spins or orbitals brings, so the crystal may be unstable against one.", "The values with spin–orbit coupling rest on a further run, with no atom moved. All the others leave it out. In our tests on four compounds of Pb, formation energies lay 0.12 eV per atom below measured enthalpies on average without the coupling, and 0.03 below with it.", "The hull is built from a list of measured and predicted phases of these elements, in the same method. Most of those were relaxed by a learned potential and then loosely by DFT, which in a few left the potential's cell as it was.", "In our tests the cohesive energies of 22 transition metals missed by 0.4 eV per atom on average, and a compound carries its elements' errors in proportion.", "Without spin–orbit coupling, which lowers free atoms of Tl, Pb, Bi and Po, the cohesive energy is too high.", "The states at the Fermi level are averaged over about 0.1 eV.", "Our list of phases has no other structure of this formula, so none was compared."], "values": {"formation_energy_eV_per_atom": -1.03, "energy_above_hull_meV_per_atom": 120, "cohesive_energy_eV_per_atom": 4.03, "band_gap_eV": 0.0, "states_at_fermi_level_per_eV_per_atom": 0.67, "unenhanced_sommerfeld_coefficient_mJ_per_K2_per_mol_of_atoms": 1.57, "density_g_per_cm3": 5.4, "volume_Å3_per_atom": 29.12, "magnetic_order": "none", "formation_energy_with_spin_orbit_eV_per_atom": -1.009, "band_gap_with_spin_orbit_eV": 0.0, "states_at_fermi_level_with_spin_orbit_per_eV_per_atom": 0.67, "dimensions_of_bonding": 3, "is_polar": false, "nearest_neighbours_Å": {"Sc–As": 2.5, "Ca–As": 2.84, "Ca–Bi": 3.2}, "neighbours": {"Ca": "1 As at 2.84 Å and 5 Bi (1 at 3.20 and 4 at 3.61 Å)", "Sc": "2 As at 2.50 Å (180° apart), 4 Bi at 3.28 Å and 4 Sc at 3.53 Å", "Bi": "5 Ca (1 at 3.20 and 4 at 3.61 Å) and 4 Sc at 3.28 Å", "As": "4 Sc at 2.50 Å and 2 Ca at 2.84 Å"}, "shortest_distances_of_other_pairs_Å": {"Ca–Sc": 3.78}, "lowest_mixture_of_other_formulas": [{"formula": "Ca5Bi3", "space_group": "Pnma", "share_of_atoms": 0.352, "formation_energy_eV_per_atom": -1.048, "structure_is_from": "the Materials Project"}, {"formula": "Ca2Sc3Bi4", "space_group": "P2_1/c", "share_of_atoms": 0.297, "formation_energy_eV_per_atom": -0.92, "structure_is_by_analogy": true}, {"formula": "ScAs", "space_group": "Fm-3m", "share_of_atoms": 0.264, "formation_energy_eV_per_atom": -1.612, "structure_is_from": "the Materials Project"}, {"formula": "Sc5Bi2As", "space_group": "Pnma", "share_of_atoms": 0.088, "formation_energy_eV_per_atom": -0.939, "structure_is_by_analogy": true}], "energy_above_that_mixture_meV_per_atom": 120}, "structure": {"cell": {"a": 4.998, "c": 16.322}, "sites": [["Ca", "4e", 0, 0, 0.1741], ["Sc", "4c", 0, 0.5, 0], ["Bi", "4e", 0, 0, 0.3701], ["As", "2a", 0, 0, 0]], "relaxed_in": "r²SCAN+rVV10", "before_relaxation": {"source": "a calculated one from the Alexandria database", "space_group": "I4/mmm", "cell": {"a": 5.047, "c": 16.441}, "sites": [["Ca", "4e", 0, 0, 0.174], ["Sc", "4c", 0, 0.5, 0], ["Bi", "4e", 0, 0, 0.3706], ["As", "2a", 0, 0, 0]]}}, "notes_on_the_results": {"notes": ["The formation energy is relative to fcc Ca, hcp Sc (ferromagnetic in r²SCAN+rVV10, unlike the real metal; the moments lower that metal by about 40 meV per Sc atom), rhombohedral Bi and grey As.", "No lower state came from starting with parallel or opposed spins."], "on_the_method": {"known_error": "On compounds with a large volume per atom in our tests, it missed measured formation enthalpies by 0.06 eV per atom and volumes by 1.7% on average. Its competing phases and elements may have used any of our builds. Put on one zero, their energies agreed within 0.13 meV per atom in nine of ten, but about one magnetic run in fifty ended in another state."}}, "run_times": {"relaxation_and_ground_state": ["The learned potential PET-MAD, first guess at the structure, which DFT may not use (7 atoms): 15 s on 4 vCPUs (AMD EPYC).", "r²SCAN+rVV10 single point, 8 runs (7 atoms): from 7 s (147 k-points, light settings) to 20 s (147 k-points, spin-polarised, light settings) on 4 vCPUs (Intel Xeon), summing to 2.0 min.", "r²SCAN+rVV10 single point, 3 runs (14 atoms, spin-polarised, light settings): from 6 s (100 k-points) to 19 s (128 k-points) on 16 vCPUs, summing to 40 s.", "r²SCAN+rVV10 relaxation (7 atoms, 243 k-points, 5 steps): 15 s on 16 vCPUs (AMD EPYC).", "r²SCAN+rVV10 single point with band energies (7 atoms, 243 k-points, bands at 127 k-points): 4 s on 16 vCPUs (AMD EPYC).", "r²SCAN+rVV10 single point with density of states (7 atoms, 147 k-points, 1,176-point k-mesh for the density of states): 7 s on 16 vCPUs (AMD EPYC).", "r²SCAN+rVV10+SOC single point with density of states (7 atoms, 147 k-points, 1,176-point k-mesh for the density of states): 27 s on 16 vCPUs (AMD EPYC).", "Together these used 34 vCPU-minutes."]}}